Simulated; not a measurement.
{"formula": "CaP2O6", "space_group": "Cc", "property": "point defect", "of": {"defect": "interstitial Ca"}, "method": {"name": "r²SCAN supercell at one k-point, searched from several starting structures in PBEsol, relaxed in VASP, given its energies by single points in our DFT code, corrected for its size, and set against HSE06's band edges", "program": "VASP 6.6.1 for the supercells' structures, with our DFT code for their energies, our DFT code for the band edges and the permittivity, and pydefect 0.10.1 for the correction", "known_error": "This sort of defect wasn't checked systematically, but donors' levels deeper than 0.1 eV were 0.4 eV from measured ones on average, and anion vacancies' 0.6 eV; formation energies were 0.5 eV off for Schottky and Frenkel pairs, nearly all in halides, and a like calculation of neutral oxygen vacancies was 0.8 eV off. All those tests but the oxygen vacancies' had VASP's energies for the supercells, and not our DFT code's. The cells weren't relaxed again in our DFT code, which would usually change the energies only slightly."}, "notes": ["Charges from +2 to 0 were calculated, in a supercell of 144 atoms whose images lie 13.5 Å apart. There, at one mean-value k-point, away from Γ, VASP relaxed seven defect structures with PBEsol, and then, with r²SCAN, the best at each charge that the defect held. A relaxation stops, often at its first step in the second functional, once it is predicted to gain under 4 meV more in the first or 8 meV in the second, and that gain is counted. One that runs out of steps may have up to 50 meV left. The size correction (after Kumagai and Oba) uses a static permittivity of 5.8 to 13.6 by axis.", "Only its likeliest places were calculated, so a lower one may have been missed. Only the nearest neighbours are listed, so longer bonds may be left out. HSE06 often makes so wide a gap too narrow, by a few tenths of an eV or, in the widest, by over 2 eV, so levels may lie further from one edge or both than is given, and one just inside the true gap may be missed. The edges' error also passes into the formation energies of charged states, and of those with a shallow or localised carrier.", "The remaining notes are on the crystal's structure and ground state.", "A real form can lie above another if it is made at high pressure or temperature. DFT can also misrank two forms, as r²SCAN puts rutile above anatase, and hcp Co above bcc.", "The gap in r²SCAN is typically 20 to 30% too narrow, by our tests."], "caution": "Some of these results are doubtful; see the notes after them.", "values": {"host_band_gap_eV": 7.69, "stable_charges": [2, 0], "further_charges_may_be_stable": true, "transition_levels": [{"charges": "+2/0", "above_valence_band_eV": 4.56, "below_conduction_band_eV": 3.13}], "formation_energy_with_fermi_level_at_valence_band_top_eV": {"+2": -4.0, "+1": 1.46, "0": 5.12}, "formation_energy_with_fermi_level_in_mid_gap_eV": 3.69, "growth_for_these_energies": {"favours_the_defect": "most", "chemical_potentials_from_elements_at_0_K_eV": {"Ca": -5.87}, "in_equilibrium_with": ["elemental P", "solid Ca₄P₆O₁₉ from the Materials Project", "solid Ca₂P₆O₁₇ from the Materials Project"]}, "opposite_growth": {"chemical_potentials_from_elements_at_0_K_eV": {"Ca": -7.85}, "in_equilibrium_with": ["O₂ gas at 1000 K and 1 bar", "solid Ca₄P₆O₁₉ from the Materials Project", "solid Ca₂P₆O₁₇ from the Materials Project"], "adds_to_formation_energy_eV": 1.98}}, "structure": {"cell": {"a": 13.694, "b": 20.015, "c": 6.757, "beta": 94.62}, "sites": [["Ca", "4a", 0, 0.0526, 0], ["Ca", "4a", -0.0005, 0.432, 0.508], ["Ca", "4a", 0.2429, 0.3096, 0.5157], ["Ca", "4a", 0.2569, 0.1919, 0.9923], ["P", "4a", 0.0733, 0.2939, 0.1738], ["P", "4a", 0.0854, 0.1681, 0.6642], ["P", "4a", 0.1696, 0.0703, 0.3736], ["P", "4a", 0.1854, 0.4452, 0.8353], ["P", "4a", 0.3173, 0.445, 0.1964], ["P", "4a", 0.3497, 0.0674, 0.6288], ["P", "4a", 0.4196, 0.1774, 0.3646], ["P", "4a", 0.4368, 0.3131, 0.8367], ["O", "4a", 0.0163, 0.2299, 0.2362], ["O", "4a", 0.0295, 0.3059, 0.951], ["O", "4a", 0.0558, 0.3516, 0.3047], ["O", "4a", 0.0768, 0.146, 0.873], ["O", "4a", 0.1029, 0.0159, 0.2922], ["O", "4a", 0.109, 0.4895, 0.9065], ["O", "4a", 0.1126, 0.1048, 0.5414], ["O", "4a", 0.1565, 0.2236, 0.6451], ["O", "4a", 0.1522, 0.3902, 0.6963], ["O", "4a", 0.1785, 0.2745, 0.1696], ["O", "4a", 0.2069, 0.1196, 0.2351], ["O", "4a", 0.2505, 0.4124, 0.0183], ["O", "4a", 0.2586, 0.0347, 0.502], ["O", "4a", 0.2658, 0.4856, 0.7288], ["O", "4a", 0.3183, 0.1124, 0.7867], ["O", "4a", 0.3172, 0.4007, 0.3732], ["O", "4a", 0.3396, 0.2787, 0.8297], ["O", "4a", 0.3515, 0.2301, 0.4209], ["O", "4a", 0.4037, 0.1073, 0.4674], ["O", "4a", 0.4174, 0.0121, 0.6981], ["O", "4a", 0.4175, 0.4629, 0.1406], ["O", "4a", 0.4217, 0.1623, 0.1483], ["O", "4a", 0.4393, 0.3802, 0.745], ["O", "4a", 0.4789, 0.3134, 0.0656]], "relaxed_in": "r²SCAN", "starting_structure": "a measured one from the Crystallography Open Database"}, "ground_state": {"method": "r²SCAN", "program": "our DFT code", "energy_above_hull_meV_per_atom": 18, "magnetic_order": "none"}, "notes_on_the_results": {"notes": ["Aligned by the mean electrostatic potential, HSE06's valence-band top lies 0.84 eV below r²SCAN's, and its conduction-band bottom 0.35 eV above r²SCAN's, whose gap is 6.50 eV with the supercell's settings. Unless it is said below, a deep level stays put while those edges move, so its depth changes by that edge's shift.", "The formation energies and levels are from single points in our DFT code with r²SCAN, at the same k-point, on the structures that VASP relaxed: the perfect cell's and the defect's at charges of +2, +1 and 0. The elements' energies are our DFT code's too, as the chemical potentials are. The structures, the spins and the orbitals that decide which states count are VASP's. So are r²SCAN's own gap and band edges above.", "The level (+2/0) takes more than one electron at once (negative U), and there the charge +1 lies 0.90 eV higher.", "At a charge of +2, it has 7 O at 2.26 to 2.67 Å. At a charge of 0, it has 6 O at 2.16 to 2.41 Å, and 2 O atoms have moved 0.9 to 1.2 Å off their sites.", "These energies put the crystal 2 meV per atom above its competing phases of other formulas, which is within the functional's error, so it is taken as level with them, which narrows the chemical potentials' range or fixes them. From its element at 0 K, whatever else that would form, it costs 5.87 eV less.", "At a charge of 0 at least one starting structure didn't settle, or rearranged the whole cell, and is left out. No run was made at a negative charge, since the search stops where PBEsol shows no level of the defect's own for more electrons, so such a state isn't ruled out.", "O₂ is taken as no richer than at 1000 K and 1 bar, and all else is at 0 K. With the Fermi level less than 2.00 eV above the valence-band top its energy is below zero, so it would form until it had pushed the Fermi level back.", "The remaining notes are on the crystal's structure and ground state.", "The crystal lies 18 meV per atom above another structure of this formula, a measured one (COD 4000621) in space group Cc too but with its atoms arranged differently."]}, "run_times": {"this_property": ["Our DFT code, r²SCAN single point (72 atoms, 12 k-points): 14 s on 16 vCPUs (AMD EPYC).", "Our DFT code, HSE06 single point with band energies (72 atoms, 6 k-points, bands at 1 k-point): 6.5 min on 32 vCPUs (AMD EPYC).", "Our DFT code, r²SCAN single point with band energies (72 atoms, 24 k-points, bands at 4 k-points): 42 s on 16 vCPUs (AMD EPYC).", "Our DFT code, r²SCAN DFPT Γ-point phonons, permittivity and Born charges with their ground state (72 atoms, 12 k-points, further k-points of its own for the field's response): 9.6 min on 16 vCPUs (AMD EPYC).", "pydefect, finite-size charge corrections, 7 runs: 2 to 3 s each on 4 vCPUs, summing to 16 s.", "Our DFT code, r²SCAN single point, 4 runs (1 k-point): from 95 s (145 atoms, spin-polarised, charged cell) to 2.5 min (145 atoms) on 4 vCPUs (Intel Xeon), summing to 8.5 min.", "Its runs, timed or not, include those on the perfect crystal, and any on an element, but not those behind its hull of competing phases."]}}